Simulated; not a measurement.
{"series": "Ions by the loss of X from Ta(NtBu)X3, in the gas", "what_changes": "the ligand X", "about": "These values are gathered from the members' own records, and the series may have further members that aren't given here. A pair of members is compared in the methods that have both. The methods disagree on it if two put it in opposite orders, each by more than any stated margin, and it's otherwise too close to tell if one is within that margin. Signs are counted likewise. A percentage is null where the mean size is within the margin. Agreement between methods doesn't show that they're right.", "quantities": [{"quantity": "the threshold at 0 K of dissociative attachment, with the electron on what is lost, in eV", "methods_and_checks": ["A threshold is the least energy that an electron has to bring for the parts at rest, with no barrier or resonance calculated, and a negative one means that the step gives out energy. Single points in PySCF, in a triple-zeta basis with diffuse functions (quadruple zeta for CCSD(T)), on ωB97X-D3(BJ) structures, with a shared spin–orbit shift and, unless the value is vertical, zero-point energy. A member may never have been made. Each ion has the lowest form that any start reached. Other isomers weren't searched for, and may lie lower. Thresholds of attachment aren't checked against measurements."], "members": [{"member": "e⁻ + Ta(NtBu)H3 → Ta(NtBu)H2 + H⁻ (X = H)", "ωB97M-V": 2.65, "PBE0-D3(BJ)": 2.71, "r²SCAN-D4": 2.65, "B2GP-PLYP-D3(BJ)": 2.88, "CCSD(T)": 2.71}, {"member": "e⁻ + Ta(NtBu)F3 → Ta(NtBu)F2 + F⁻ (X = F)", "ωB97M-V": 3.14, "PBE0-D3(BJ)": 3.15, "r²SCAN-D4": 3.24, "B2GP-PLYP-D3(BJ)": 3.15}, {"member": "e⁻ + Ta(NtBu)Cl3 → Ta(NtBu)Cl2 + Cl⁻ (X = Cl)", "ωB97M-V": 1.3, "PBE0-D3(BJ)": 1.38, "r²SCAN-D4": 1.4, "B2GP-PLYP-D3(BJ)": 1.5}, {"member": "e⁻ + Ta(NtBu)Br3 → Ta(NtBu)Br2 + Br⁻ (X = Br)", "ωB97M-V": 0.9, "PBE0-D3(BJ)": 1.0, "r²SCAN-D4": 0.99, "B2GP-PLYP-D3(BJ)": 1.19}, {"member": "e⁻ + Ta(NtBu)(NH2)3 → Ta(NtBu)(NH2)2 + NH2⁻ (X = NH2, amido)", "ωB97M-V": 3.76, "PBE0-D3(BJ)": 3.8, "r²SCAN-D4": 3.74, "B2GP-PLYP-D3(BJ)": 3.82}, {"member": "e⁻ + Ta(NtBu)(NMe2)3 → Ta(NtBu)(NMe2)2 + NMe2⁻ (X = NMe2, dimethylamido)", "ωB97M-V": 3.52, "PBE0-D3(BJ)": 3.47, "r²SCAN-D4": 3.35, "B2GP-PLYP-D3(BJ)": 3.65}, {"member": "e⁻ + Ta(NtBu)(NEtMe)3 → Ta(NtBu)(NEtMe)2 + NEtMe⁻ (X = NEtMe, ethylmethylamido)", "ωB97M-V": 3.43, "PBE0-D3(BJ)": 3.39, "r²SCAN-D4": 3.24, "B2GP-PLYP-D3(BJ)": 3.58}, {"member": "e⁻ + Ta(NtBu)(NEt2)3 → Ta(NtBu)(NEt2)2 + NEt2⁻ (X = NEt2, diethylamido)", "ωB97M-V": 3.32, "PBE0-D3(BJ)": 3.28, "r²SCAN-D4": 3.11, "B2GP-PLYP-D3(BJ)": 3.47}, {"member": "e⁻ + Ta(NtBu)(OH)3 → Ta(NtBu)(OH)2 + OH⁻ (X = OH, hydroxo)", "ωB97M-V": 3.7, "PBE0-D3(BJ)": 3.74, "r²SCAN-D4": 3.76, "B2GP-PLYP-D3(BJ)": 3.72}], "agreement": {"margin": 0.05, "all methods": {"on_each_member's_sign": {"agree": 9, "disagree": 0}, "on_each_pair's_order": {"agree": 33, "disagree": 1, "too_close_to_tell": 2}}, "PBE0-D3(BJ) against ωB97M-V": {"on_each_member's_sign": {"agree": 9, "disagree": 0}, "on_each_pair's_order": {"agree": 36, "disagree": 0}, "mean_difference": 0.0222, "mean_absolute_difference_as_percent_of_the_mean_size": 1.8, "mean_absolute_difference_in_changes_between_members_as_percent_of_their_mean_size": 5.8}, "r²SCAN-D4 against ωB97M-V": {"on_each_member's_sign": {"agree": 9, "disagree": 0}, "on_each_pair's_order": {"agree": 33, "disagree": 1, "too_close_to_tell": 2}, "mean_difference": -0.0267, "mean_absolute_difference_as_percent_of_the_mean_size": 3.7, "mean_absolute_difference_in_changes_between_members_as_percent_of_their_mean_size": 13.1}, "B2GP-PLYP-D3(BJ) against ωB97M-V": {"on_each_member's_sign": {"agree": 9, "disagree": 0}, "on_each_pair's_order": {"agree": 36, "disagree": 0}, "mean_difference": 0.138, "mean_absolute_difference_as_percent_of_the_mean_size": 4.8, "mean_absolute_difference_in_changes_between_members_as_percent_of_their_mean_size": 9.9}}}, {"quantity": "the threshold at 0 K of dissociative ionisation, in eV", "methods_and_checks": ["A threshold is the least energy that an electron has to bring for the parts at rest, with no barrier or resonance calculated, and a negative one means that the step gives out energy. Single points in PySCF, in a triple-zeta basis with diffuse functions (quadruple zeta for CCSD(T)), on ωB97X-D3(BJ) structures, with a shared spin–orbit shift and, unless the value is vertical, zero-point energy. A member may never have been made. Each ion has the lowest form that any start reached. Other isomers weren't searched for, and may lie lower. The check that follows covers only the members that are marked as within it. On 16 measured thresholds of dissociative ionisation (of halomethanes, three hydrides and three carbonyls), ωB97M-V is off by a mean of 0.25 eV (2.1%), which passes the limit of 3% that was set beforehand, as do its trends."], "members": [{"member": "e⁻ + Ta(NtBu)H3 → Ta(NtBu)H2⁺ + H + 2 e⁻ (X = H)", "ωB97M-V": 10.41, "PBE0-D3(BJ)": 10.22, "r²SCAN-D4": 10.31, "B2GP-PLYP-D3(BJ)": 10.19, "CCSD(T)": 10.34}, {"member": "e⁻ + Ta(NtBu)F3 → Ta(NtBu)F2⁺ + F + 2 e⁻ (X = F)", "ωB97M-V": 14.36, "PBE0-D3(BJ)": 14.18, "r²SCAN-D4": 14.32, "B2GP-PLYP-D3(BJ)": 14.25}, {"member": "e⁻ + Ta(NtBu)Br3 → Ta(NtBu)Br2⁺ + Br + 2 e⁻ (X = Br)", "ωB97M-V": 11.76, "PBE0-D3(BJ)": 11.75, "r²SCAN-D4": 11.82, "B2GP-PLYP-D3(BJ)": 11.8}, {"member": "e⁻ + Ta(NtBu)(NH2)3 → Ta(NtBu)(NH2)2⁺ + NH2 + 2 e⁻ (X = NH2, amido)", "ωB97M-V": 10.77, "PBE0-D3(BJ)": 10.56, "r²SCAN-D4": 10.51, "B2GP-PLYP-D3(BJ)": 10.61}, {"member": "e⁻ + Ta(NtBu)(NMe2)3 → Ta(NtBu)(NMe2)2⁺ + NMe2 + 2 e⁻ (X = NMe2, dimethylamido)", "ωB97M-V": 9.94, "PBE0-D3(BJ)": 9.7, "r²SCAN-D4": 9.58, "B2GP-PLYP-D3(BJ)": 9.79}, {"member": "e⁻ + Ta(NtBu)(NEtMe)3 → Ta(NtBu)(NEtMe)2⁺ (rearranged) + NEtMe + 2 e⁻ (X = NEtMe, ethylmethylamido)", "note": "Ta(NtBu)(NEtMe)2⁺ has 2 new Ta–C contacts at a bonding distance (2.62, 2.76 Å) and 1 new Ta–H contact at a bonding distance (2.30 Å). So this value isn't comparable with an intact ion's.", "ωB97M-V": 9.68, "PBE0-D3(BJ)": 9.42, "r²SCAN-D4": 9.3, "B2GP-PLYP-D3(BJ)": 9.55}, {"member": "e⁻ + Ta(NtBu)(NEt2)3 → Ta(NtBu)(NEt2)2⁺ (rearranged) + NEt2 + 2 e⁻ (X = NEt2, diethylamido)", "note": "Ta(NtBu)(NEt2)2⁺ has 2 new Ta–C contacts at a bonding distance (2.64, 2.75 Å) and 1 new Ta–H contact at a bonding distance (2.31 Å). So this value isn't comparable with an intact ion's.", "ωB97M-V": 9.63, "PBE0-D3(BJ)": 9.36, "r²SCAN-D4": 9.23, "B2GP-PLYP-D3(BJ)": 9.51}, {"member": "e⁻ + Ta(NtBu)(OH)3 → Ta(NtBu)(OH)2⁺ + OH + 2 e⁻ (X = OH, hydroxo)", "ωB97M-V": 12.35, "PBE0-D3(BJ)": 12.16, "r²SCAN-D4": 12.21, "B2GP-PLYP-D3(BJ)": 12.24}], "agreement": {"margin": 0.05, "all methods": {"on_each_member's_sign": {"agree": 8, "disagree": 0}, "on_each_pair's_order": {"agree": 27, "disagree": 0, "too_close_to_tell": 1}}, "PBE0-D3(BJ) against ωB97M-V": {"on_each_member's_sign": {"agree": 8, "disagree": 0}, "on_each_pair's_order": {"agree": 27, "disagree": 0, "too_close_to_tell": 1}, "mean_difference": -0.194, "mean_absolute_difference_as_percent_of_the_mean_size": 1.7, "mean_absolute_difference_in_changes_between_members_as_percent_of_their_mean_size": 4.6}, "r²SCAN-D4 against ωB97M-V": {"on_each_member's_sign": {"agree": 8, "disagree": 0}, "on_each_pair's_order": {"agree": 27, "disagree": 0, "too_close_to_tell": 1}, "mean_difference": -0.202, "mean_absolute_difference_as_percent_of_the_mean_size": 2.0, "mean_absolute_difference_in_changes_between_members_as_percent_of_their_mean_size": 11.1}, "B2GP-PLYP-D3(BJ) against ωB97M-V": {"on_each_member's_sign": {"agree": 8, "disagree": 0}, "on_each_pair's_order": {"agree": 27, "disagree": 0, "too_close_to_tell": 1}, "mean_difference": -0.12, "mean_absolute_difference_as_percent_of_the_mean_size": 1.2, "mean_absolute_difference_in_changes_between_members_as_percent_of_their_mean_size": 4.2}}}, {"quantity": "the threshold at 0 K of dissociative attachment, with the electron on what remains, in eV", "methods_and_checks": ["A threshold is the least energy that an electron has to bring for the parts at rest, with no barrier or resonance calculated, and a negative one means that the step gives out energy. Single points in PySCF, in a triple-zeta basis with diffuse functions (quadruple zeta for CCSD(T)), on ωB97X-D3(BJ) structures, with a shared spin–orbit shift and, unless the value is vertical, zero-point energy. A member may never have been made. Each ion has the lowest form that any start reached. Other isomers weren't searched for, and may lie lower. Thresholds of attachment aren't checked against measurements."], "members": [{"member": "e⁻ + Ta(NtBu)H3 → Ta(NtBu)H2⁻ + H (X = H)", "note": "The methods disagree on the spin of Ta(NtBu)H2⁻: the singlet is lower in B2GP-PLYP-D3(BJ), by up to 0.03 eV. The relaxed Ta(NtBu)H2⁻ is taken as the triplet in every method.", "ωB97M-V": 2.53, "PBE0-D3(BJ)": 2.45, "r²SCAN-D4": 2.49, "B2GP-PLYP-D3(BJ)": 2.7, "CCSD(T)": 2.59}, {"member": "e⁻ + Ta(NtBu)F3 → Ta(NtBu)F2⁻ + F (X = F)", "ωB97M-V": 5.01, "PBE0-D3(BJ)": 5.06, "r²SCAN-D4": 5.28, "B2GP-PLYP-D3(BJ)": 5.09}, {"member": "e⁻ + Ta(NtBu)Br3 → Ta(NtBu)Br2⁻ + Br (X = Br)", "note": "The triplet of Ta(NtBu)Br2⁻ lies too close to its singlet to be sure of its spin. In ωB97M-V, Ta(NtBu)Br2⁻ is a mixture of spins (⟨S²⟩ is 0.21, against 0.00 for a pure singlet), and no energy is corrected for that.", "ωB97M-V": 2.57, "PBE0-D3(BJ)": 2.85, "r²SCAN-D4": 2.89, "B2GP-PLYP-D3(BJ)": 3.01}, {"member": "e⁻ + Ta(NtBu)(NH2)3 → Ta(NtBu)(NH2)2⁻ + NH2 (X = NH2, amido)", "ωB97M-V": 3.9, "PBE0-D3(BJ)": 3.89, "r²SCAN-D4": 3.86, "B2GP-PLYP-D3(BJ)": 3.87}, {"member": "e⁻ + Ta(NtBu)(NMe2)3 → Ta(NtBu)(NMe2)2⁻ + NMe2 (X = NMe2, dimethylamido)", "ωB97M-V": 3.47, "PBE0-D3(BJ)": 3.44, "r²SCAN-D4": 3.32, "B2GP-PLYP-D3(BJ)": 3.58}, {"member": "e⁻ + Ta(NtBu)(NEtMe)3 → Ta(NtBu)(NEtMe)2⁻ + NEtMe (X = NEtMe, ethylmethylamido)", "ωB97M-V": 3.46, "PBE0-D3(BJ)": 3.45, "r²SCAN-D4": 3.31, "B2GP-PLYP-D3(BJ)": 3.61}, {"member": "e⁻ + Ta(NtBu)(NEt2)3 → Ta(NtBu)(NEt2)2⁻ + NEt2 (X = NEt2, diethylamido)", "ωB97M-V": 3.48, "PBE0-D3(BJ)": 3.48, "r²SCAN-D4": 3.31, "B2GP-PLYP-D3(BJ)": 3.65}, {"member": "e⁻ + Ta(NtBu)(OH)3 → Ta(NtBu)(OH)2⁻ + OH (X = OH, hydroxo)", "ωB97M-V": 4.51, "PBE0-D3(BJ)": 4.54, "r²SCAN-D4": 4.64, "B2GP-PLYP-D3(BJ)": 4.57}], "agreement": {"margin": 0.05, "all methods": {"on_each_member's_sign": {"agree": 8, "disagree": 0}, "on_each_pair's_order": {"agree": 24, "disagree": 0, "too_close_to_tell": 4}}, "PBE0-D3(BJ) against ωB97M-V": {"on_each_member's_sign": {"agree": 8, "disagree": 0}, "on_each_pair's_order": {"agree": 24, "disagree": 0, "too_close_to_tell": 4}, "mean_difference": 0.0288, "mean_absolute_difference_as_percent_of_the_mean_size": 1.7, "mean_absolute_difference_in_changes_between_members_as_percent_of_their_mean_size": 10.7}, "r²SCAN-D4 against ωB97M-V": {"on_each_member's_sign": {"agree": 8, "disagree": 0}, "on_each_pair's_order": {"agree": 24, "disagree": 0, "too_close_to_tell": 4}, "mean_difference": 0.0213, "mean_absolute_difference_as_percent_of_the_mean_size": 4.4, "mean_absolute_difference_in_changes_between_members_as_percent_of_their_mean_size": 22.4}, "B2GP-PLYP-D3(BJ) against ωB97M-V": {"on_each_member's_sign": {"agree": 8, "disagree": 0}, "on_each_pair's_order": {"agree": 24, "disagree": 0, "too_close_to_tell": 4}, "mean_difference": 0.144, "mean_absolute_difference_as_percent_of_the_mean_size": 4.2, "mean_absolute_difference_in_changes_between_members_as_percent_of_their_mean_size": 14.6}}}]}